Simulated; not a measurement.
{"series": "Permittivity and gap: rutile TiO₂ with 2 Al for Ti and 1 O vacancy in 8 formula units, in the lowest arrangement found, as a (110) film strained towards the lattice of SnO₂", "what_changes": "the share of the misfit", "about": "These values are gathered from the members' own records, and the series may have further members that aren't given here. A pair of members is compared in the methods that have both. The methods disagree on it if two put it in opposite orders, each by more than any stated margin, and it's otherwise too close to tell if one is within that margin. Signs are counted likewise. A percentage is null where the mean size is within the margin. Agreement between methods doesn't show that they're right.", "quantities": [{"quantity": "1000 over the static permittivity normal to the film", "methods_and_checks": ["DFT in VASP at 0 K, in small ordered cells, from structures that the learned potential PET-MAD proposed. Each functional has its own relaxations. A ferroelectric cell's permittivity is that of one frozen domain. So a dopant or strain that makes it more polar can lower it here, and yet raise it at room temperature, by bringing the Curie point nearer. No such permittivity has a check against measurements. Of the checks against measurements that bear on such cells, r²SCAN+rVV10 passed 1 and missed 4, as the members' records say. It missed the check of changes with doping and alloying. A doped cell is one arrangement in one shape of cell, either of which can decide the sign of a change. Undoped rutile TiO₂ is much too soft here. Its permittivity in r²SCAN+rVV10 is about 270 along a and 440 along c, against a measured 90 and 167 at room temperature, and 115 and 251 at 4 K (Samara and Peercy). So it probably turns polar too readily with strain or dopants. In PBEsol even the stress-free crystal distorts, by its vibration at (½, ½, ¼), which the real one doesn't."], "agreement": {"margin": 0.4, "all methods": {"on_each_pair's_order": {"agree": 2, "disagree": 1}}, "LDA against r²SCAN+rVV10": {"on_each_pair's_order": {"agree": 2, "disagree": 1}, "mean_difference": -1.87, "mean_absolute_difference_as_percent_of_the_mean_size": 19.2}}}, {"quantity": "1000 over the mean static permittivity", "methods_and_checks": ["DFT in VASP at 0 K, in small ordered cells, from structures that the learned potential PET-MAD proposed. Each functional has its own relaxations. A ferroelectric cell's permittivity is that of one frozen domain. So a dopant or strain that makes it more polar can lower it here, and yet raise it at room temperature, by bringing the Curie point nearer. No such permittivity has a check against measurements. Of the checks against measurements that bear on such cells, r²SCAN+rVV10 passed 1 and missed 4, as the members' records say. It missed the check of changes with doping and alloying. A doped cell is one arrangement in one shape of cell, either of which can decide the sign of a change. Undoped rutile TiO₂ is much too soft here. Its permittivity in r²SCAN+rVV10 is about 270 along a and 440 along c, against a measured 90 and 167 at room temperature, and 115 and 251 at 4 K (Samara and Peercy). So it probably turns polar too readily with strain or dopants. In PBEsol even the stress-free crystal distorts, by its vibration at (½, ½, ¼), which the real one doesn't."]}, {"quantity": "the permittivity between fields of ±1 MV/cm normal to the film", "methods_and_checks": ["DFT in VASP at 0 K, in small ordered cells, from structures that the learned potential PET-MAD proposed. Each functional has its own relaxations. Of the checks against measurements that bear on such cells, r²SCAN+rVV10 passed none and missed 1, as the members' records say. A doped cell is one arrangement in one shape of cell, either of which can decide the sign of a change."], "agreement": {"margin": 3.1, "all methods": {"on_each_pair's_order": {"agree": 3, "disagree": 0}}, "LDA against r²SCAN+rVV10": {"on_each_pair's_order": {"agree": 3, "disagree": 0}, "mean_difference": -5.37, "mean_absolute_difference_as_percent_of_the_mean_size": 12.6}}}, {"quantity": "the gap, in eV", "methods_and_checks": ["DFT in VASP at 0 K, in small ordered cells, from structures that the learned potential PET-MAD proposed. Each functional has its own relaxations, but for the hybrids and any G₀W₀, which are on the r²SCAN+rVV10 structures. Of the checks against measurements that bear on such cells, HSE06 passed 1 and missed none, as the members' records say. A doped cell is one arrangement in one shape of cell, either of which can decide the sign of a change."], "agreement": {"margin": 0.02, "all methods": {"on_each_pair's_order": {"agree": 2, "disagree": 0, "too_close_to_tell": 1}}, "LDA against r²SCAN+rVV10": {"on_each_pair's_order": {"agree": 2, "disagree": 0, "too_close_to_tell": 1}, "mean_difference": -0.4, "mean_absolute_difference_as_percent_of_the_mean_size": 15.2}, "HSE06 against r²SCAN+rVV10": {"on_each_pair's_order": {"agree": 2, "disagree": 0, "too_close_to_tell": 1}, "mean_difference": 1.23, "mean_absolute_difference_as_percent_of_the_mean_size": 46.8}, "dielectric-dependent hybrid against r²SCAN+rVV10": {"on_each_pair's_order": {"agree": 2, "disagree": 0, "too_close_to_tell": 1}, "mean_difference": 1.25, "mean_absolute_difference_as_percent_of_the_mean_size": 47.8}}}]}